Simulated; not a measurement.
{"formula": "SrPtSi", "space_group": "P2_13", "property": "vacancy", "of": {"defect": "Sr vacancy", "charge": 0}, "method": {"name": "r²SCAN supercell, relaxed in a fixed cell", "program": "dft", "known_error": "In 25 pure metals the vacancy's energy was 0.3 eV from the measured one on average and up to 1.1 eV off; no alloy or metallic compound was checked, and of magnetic compounds only two oxides, whose O vacancies were 0.3 and 0.9 eV too high."}, "notes": ["It is in a supercell of 48 atoms that repeats every 11.3 Å.", "In the compound the chemical potential of Sr is at most its element's, and wherever it is lower, the vacancy costs less by as much.", "The values leave out spin–orbit coupling."], "caution": "Some of these results are doubtful; see the notes after them.", "values": {"formation_energy_with_its_atom_put_in_its_element_eV": 3.39, "the_same_with_no_atom_moved_eV": 3.58, "element_as": "fcc Sr (space group Fm-3m, ferromagnetic in r²SCAN, unlike the real metal; the moments lower that metal by about 8 meV per Sr atom)", "change_of_net_moment_muB": 0.0}, "structure": {"cell": {"a": 6.51}, "sites": [["Sr", "4a", 0.1184, 0.1184, 0.1184], ["Pt", "4a", 0.8385, 0.8385, 0.8385], ["Si", "4a", 0.409, 0.409, 0.409]], "relaxed_in": "r²SCAN", "starting_structure": "a calculated one from the Materials Project"}, "ground_state": {"method": "r²SCAN", "program": "dft", "energy_above_hull_meV_per_atom": 0, "magnetic_order": "none"}, "notes_on_the_results": {"notes": ["The energy with no atom moved is rough, since it adds the gain by relaxing as found on the relaxation's coarser k-points.", "Relaxing moves the nearest atoms: 4 Pt by 0.03 Å outwards on average; 7 Si by up to 0.12 Å inwards.", "The final run's finer k-points raised the vacancy's energy by 0.11 eV, which is included. A learned potential (PET-OMat) gave DFT its first guess, and found no other low minimum by pushing the atoms around this vacancy."]}, "run_times": {"this_property": ["The learned potential PET-OMat, relaxations of a supercell with a vacancy (47 atoms, 1 defect position): 18 s on 16 vCPUs (Intel Xeon).", "r²SCAN relaxation in a fixed cell, 2 runs (3×3×3 k-mesh, 4 steps): 30 s (47 atoms) and 30 s (48 atoms) on 16 vCPUs (AMD EPYC).", "r²SCAN single point, 4 runs (47 atoms): from 22 s (3×3×3 k-mesh) to 60 s (5×5×5 k-mesh) on 16 vCPUs (AMD EPYC), summing to 2.7 min.", "r²SCAN single point, 2 runs (12 atoms): 10 s (108 k-points) and 24 s (500 k-points) on 4 vCPUs (AMD EPYC).", "Together these used 67 vCPU-minutes.", "Its runs, timed or not, include those on the perfect crystal, but not any shared ones behind its element's energy."]}}